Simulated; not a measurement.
{"formula": "Hf5ZrC4", "space_group": "C2/m", "property": "plasma frequency and Fermi velocity", "method": {"name": "r²SCAN", "program": "The DFT code and BoltzTraP2 26.3.1", "known_error": "In our tests on 28 metals, its plasma frequencies missed the measured ones by 13% in the median and were mostly too high, most of all in the magnets Fe and FeSn, at 1.7 and 2.6 times the measured."}, "notes": ["BoltzTraP2 interpolated the bands from 1102 irreducible k-points. The sums over the Fermi surface are at 300 K, without spin–orbit coupling. The plasma frequency is Drude's, unscreened. All electrons are taken to have one mean free path λ, which isn't calculated. Correlations that make electrons heavier are left out."], "structure": {"cell": {"a": 14.221, "b": 3.303, "c": 6.604, "beta": 104.31}, "sites": [["Hf", "2a", 0, 0, 0], ["Hf", "4i", 0.3349, 0, 0.1796], ["Hf", "4i", 0.3349, 0, 0.6496], ["Zr", "2c", 0, 0, 0.5], ["C", "4i", 0.1702, 0, 0.591], ["C", "4i", 0.4973, 0, 0.242]], "relaxed_in": "r²SCAN", "starting_structure": "a calculated one from the Alexandria database"}, "values": {"plasma_frequency_eV": 2.67, "rms_fermi_velocity_1e5_m_per_s": 2.47, "resistivity_times_mean_free_path_1e-16_ohm_m2": 21.8, "lowest_plasma_frequency_eV": 1.92, "highest_plasma_frequency_eV": 3.6, "resistivity_times_mean_free_path_along_best_axis_1e-16_ohm_m2": 13.2, "resistivity_times_mean_free_path_along_worst_axis_1e-16_ohm_m2": 36.4}, "ground_state": {"method": "r²SCAN", "program": "dft", "energy_above_hull_meV_per_atom": 76, "magnetic_order": "none"}, "notes_on_the_results": {"notes": ["The plasma frequency is 3.60 eV along b, 2.18 along c and 1.92 normal to the bc plane, with a root mean square of 2.67. On their own k-mesh, these sums have 0.67 states per eV and atom at the Fermi level.", "The resistivity times λ is 13.2 × 10⁻¹⁶ Ω m² along b, 29.2 at 5° from the normal to the ab plane and 36.4 at 5° from a, with a harmonic mean of 21.8."]}, "run_times": {"this_property": ["r²SCAN single point with band energies, 5 runs (10 atoms, 288 k-points): from 9 s (bands at 144 k-points) to 24 s (bands at 1,102 k-points) on 16 vCPUs (AMD EPYC), summing to 82 s.", "BoltzTraP2, band interpolation and Boltzmann transport, 3 runs (10 atoms): from 3 s (4 bands, 144 irreducible k-points) to 8 s (5 bands, 1,102 irreducible k-points) on 4 vCPUs (AMD EPYC), summing to 15 s.", "Together these used 23 vCPU-minutes."]}}